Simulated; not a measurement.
{"formula": "Ni4Mo4O17(O2)", "space_group": "P1", "property": "effective masses", "method": {"name": "r²SCAN+U without spin–orbit coupling or phonons, as the bare bands' conductivity masses, averaged over each edge's carriers at 300 K", "program": "The DFT code and BoltzTraP2 26.3.1"}, "notes": ["A carrier's mass is the harmonic mean over directions.", "The distance to the next band is the least at one k-point, among the states within 0.1 eV of the edge.", "The moments are held in their order, which a real crystal may have lost at 300 K. Another order, even of nearly the same energy, can halve or double a heavy mass.", "Values are capped at 50 mₑ. A heavier mass is only rough, and the interpolation's noise can make it far too light.", "These masses can depend strongly on the U, and with the same U two codes differed by a quarter in one of our tests. Real carriers in such a crystal may hop as small polarons, which are left out.", "The remaining notes are on the crystal's structure and ground state.", "In our tests on oxides, the gap in r²SCAN with a U missed measured ones by 0.5 eV on average, and was about as often too wide as too narrow.", "r²SCAN+U can choose the wrong magnetic order, or give one to a crystal that really has none."], "caution": "Some of these results are doubtful; see the notes after them.", "values": {"electron_mass_mₑ": "over 50", "electron_masses_by_direction_mₑ": {"at 36° from the normal to the bc plane": "over 50", "at 24° from the normal to the ab plane": "over 50", "at 43° from a": "over 50"}, "electron_density_of_states_mass_mₑ": 20, "effective_density_of_conduction_states_at_300_K_per_cm3": 2.3e+21, "distance_to_the_next_conduction_band_of_its_spin_eV": 0.07, "hole_mass_mₑ": 41, "hole_masses_by_direction_mₑ": {"at 34° from the normal to the ac plane": 23, "at 32° from a": 46, "at 36° from the normal to the ab plane": "over 50"}, "hole_density_of_states_mass_mₑ": 13, "effective_density_of_valence_states_at_300_K_per_cm3": 1.2e+21, "distance_to_the_next_valence_band_of_its_spin_eV": 0.1}, "structure": {"cell": {"a": 6.813, "b": 6.866, "c": 9.24, "alpha": 76.84, "beta": 84.47, "gamma": 75.92}, "sites": [["Ni", "1a", 0, 0, 0], ["Ni", "1a", 0.0368, 0.1809, 0.2711], ["Ni", "1a", 0.3272, 0.4887, 0.6749], ["Ni", "1a", 0.3839, 0.667, 0.9422], ["Mo", "1a", 0.1929, 0.6354, 0.2873], ["Mo", "1a", 0.1983, 0.0296, 0.655], ["Mo", "1a", 0.4412, 0.1322, 0.0251], ["Mo", "1a", 0.9396, 0.5374, 0.9191], ["O", "1a", 0.0376, 0.4619, 0.296], ["O", "1a", 0.0313, 0.5244, 0.7381], ["O", "1a", 0.0538, 0.8998, 0.2223], ["O", "1a", 0.066, 0.7001, 0.9847], ["O", "1a", 0.1104, 0.0561, 0.4787], ["O", "1a", 0.2811, 0.6091, 0.4632], ["O", "1a", 0.3199, 0.9673, 0.9576], ["O", "1a", 0.3378, 0.1466, 0.2036], ["O", "1a", 0.3361, 0.7641, 0.7188], ["O", "1a", 0.3513, 0.2049, 0.6475], ["O", "1a", 0.3942, 0.3835, 0.9009], ["O", "1a", 0.4031, 0.5812, 0.1649], ["O", "1a", 0.6516, 0.4491, 0.6132], ["O", "1a", 0.6815, 0.6411, 0.9136], ["O", "1a", 0.7002, 0.03, 0.0348], ["O", "1a", 0.7064, 0.5857, 0.5243], ["O", "1a", 0.7717, 0.2132, 0.3097], ["O", "1a", 0.9898, 0.2836, 0.0397], ["O", "1a", 0.9869, 0.0832, 0.7767]], "relaxed_in": "r²SCAN+U (U = 2.4 eV on Ni and 2.7 eV on Mo)", "starting_structure": "a calculated one from the Alexandria database"}, "ground_state": {"method": "r²SCAN+U", "program": "dft", "energy_above_hull_meV_per_atom": 79, "magnetic_order": "antiferromagnetic"}, "notes_on_the_results": {"notes": ["Electrons: 1000 mₑ at 36° from the normal to the bc plane, 6500 at 24° from the normal to the ab plane and 66000 at 43° from a, with a harmonic mean of 2700. Their density-of-states mass, with all bands and valleys, is 20.1 mₑ. At the edge's own wavevector, the next band of its spin lies 0.08 eV higher. Among the states within 0.1 eV of the edge, that vertical distance falls to about 0.07 eV.", "Holes: 22.9 mₑ at 34° from the normal to the ac plane, 45.5 at 32° from a and 130 at 36° from the normal to the ab plane, with a harmonic mean of 41.0. Their density-of-states mass, with all bands and valleys, is 13.2 mₑ. At the edge's own wavevector, the next band of its spin lies 0.16 eV lower. Among the states within 0.1 eV of the edge, that vertical distance falls to about 0.10 eV.", "The gap of these bands, 0.82 eV, is well under HSE06's, 2.19, but HSE06 can overstate the gaps of such compounds, so either may be the nearer.", "The magnetic cell is twice as large as the crystal's primitive cell. That folds the bands, so the next band can be the same one, brought from another wavevector.", "The remaining notes are on the crystal's structure and ground state.", "The crystal holds O₂ or O₃ units that are hardly reduced. They gain from oxygen's fitted energy without having reacted, so it looks more stable than it is."], "on_the_method": {"known_error": "We have no test on magnets or on bands as narrow as its electrons' and holes', whose masses depend strongly on the functional and the U, and whose real carriers often hop as small polarons."}}, "run_times": {"this_property": ["r²SCAN+U single point with band energies, 7 runs (54 atoms, 64 k-points, spin-polarised): from 2.9 min (bands at 1 k-point) to 8.6 min (bands at 160 k-points) on 16 vCPUs, summing to 44 min.", "BoltzTraP2, band interpolation and Boltzmann transport (54 atoms, 18 bands, 37 irreducible k-points): 4 s on 4 vCPUs (AMD EPYC).", "Together these used 12 vCPU-hours."]}}